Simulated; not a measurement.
{"formula": "Sr3LuIrO6", "space_group": "R-3c", "property": "relaxed structure and formation energy", "method": {"name": "r²SCAN", "program": "dft", "known_error": "On oxides and halides in our tests, it missed measured formation enthalpies by 0.07 eV per atom and volumes by 1% on average. Its competing phases and elements may have used any of our builds. Put on one zero, their energies agreed within 0.13 meV per atom in nine of ten, but about one magnetic run in fifty ended in another state."}, "notes": ["A learned potential took the relaxation's first steps, and DFT finished it. No distortion of lower symmetry was looked for, except any that an order of spins or orbitals brings, so the crystal may be unstable against one.", "The values with spin–orbit coupling rest on a further run, with no atom moved. All the others leave it out.", "The hull is built from a list of measured and predicted phases of these elements, in the same method. Most of those were relaxed by a learned potential and then loosely by DFT, which in a few left the potential's cell as it was.", "In our tests the cohesive energies of 22 transition metals missed by 0.4 eV per atom on average, and a compound carries its elements' errors in proportion.", "The formation energy is relative to fcc Sr (ferromagnetic in r²SCAN, unlike the real metal; the moments lower that metal by about 8 meV per Sr atom), hcp Lu (ferromagnetic in r²SCAN, unlike the real metal; the moments lower that metal by about 25 meV per Lu atom), fcc Ir and O₂ molecules.", "Our list of phases has no other structure of this formula, so none was compared.", "In our tests on compounds of Rh, Ir, Pd, Pt or Au with oxygen or a halogen, the gap in r²SCAN was typically 30 to 50% narrower than HSE06's, which may itself be too wide.", "With spin–orbit coupling a gap in r²SCAN is usually too narrow, so it needn't be nearer the real one than the gap without."], "values": {"formation_energy_eV_per_atom": -2.767, "energy_above_hull_meV_per_atom": 0, "cohesive_energy_eV_per_atom": 5.85, "band_gap_eV": 2.82, "gap_is_direct": true, "least_direct_gap_eV": 2.82, "density_g_per_cm3": 7.77, "volume_Å3_per_atom": 14.11, "magnetic_order": "none", "formation_energy_with_spin_orbit_eV_per_atom": -2.77, "band_gap_with_spin_orbit_eV": 2.71, "least_direct_gap_with_spin_orbit_eV": 2.72, "dimensions_of_bonding": 3, "is_polar": false, "nearest_neighbours_Å": {"Ir–O": 2.09, "Lu–O": 2.23, "Sr–O": 2.5}, "neighbours": {"Sr": "8 O at 2.50 to 2.72 Å", "Lu": "6 O at 2.23 Å [LuO₆ trigonal prism]", "Ir": "6 O at 2.09 Å [IrO₆ octahedron, angles 85 to 95°]", "O": "1 Ir at 2.09 Å, 1 Lu at 2.23 Å and 4 Sr at 2.50 to 2.72 Å"}, "shortest_distances_of_other_pairs_Å": {"Lu–Ir": 2.83, "Sr–Ir": 3.23, "Sr–Lu": 3.59, "Sr–Sr": 3.62}, "lowest_mixture_of_other_formulas": [{"formula": "Sr4IrO6", "space_group": "R-3c", "share_of_atoms": 0.571, "formation_energy_eV_per_atom": -2.502, "structure_is_from": "the Materials Project"}, {"formula": "SrLu2O4", "space_group": "Pnma", "share_of_atoms": 0.273, "formation_energy_eV_per_atom": -3.634, "structure_is_from": "the Materials Project"}, {"formula": "Sr2LuIrO6", "space_group": "P2_1/c", "share_of_atoms": 0.13, "formation_energy_eV_per_atom": -2.616, "structure_is_from": "the Materials Project"}, {"formula": "Ir", "share_of_atoms": 0.026}], "energy_above_that_mixture_meV_per_atom": -7}, "structure": {"cell": {"a": 9.739, "c": 11.337}, "sites": [["Sr", "18e", 0.369, 0, 0.25], ["Lu", "6a", 0, 0, 0.25], ["Ir", "6b", 0, 0, 0], ["O", "36f", 0.0209, 0.1769, 0.3844]], "relaxed_in": "r²SCAN", "before_relaxation": {"source": "a guess, made by putting other elements into another crystal's structure, and relaxing or resizing it with learned potentials", "space_group": "R-3c", "cell": {"a": 9.74, "c": 11.292}, "sites": [["Sr", "18e", 0.3695, 0, 0.25], ["Lu", "6a", 0, 0, 0.25], ["Ir", "6b", 0, 0, 0], ["O", "36f", 0.0212, 0.1778, 0.3831]]}}, "notes_on_the_results": {"notes": ["Through its 8 O, Sr shares faces with 4 Sr and 2 Ir, edges with 4 Sr and 3 Lu, and corners with 4 Sr, 2 Lu and 2 Ir. Through its 6 O, Lu shares faces with 2 Ir, edges with 9 Sr, and corners with 6 Sr. Through its 6 O, Ir shares faces with 6 Sr and 2 Lu, and corners with 6 Sr.", "The relaxed crystal is itself among the listed phases, one built by analogy with a form of Sr₃ErRhO₆.", "No moments survive from a start with parallel spins.", "The band gap is direct, at Γ."]}, "run_times": {"relaxation_and_ground_state": ["The learned potential PET-MAD, first guess at the structure, which DFT may not use (22 atoms): 17 s on 4 vCPUs (AMD EPYC).", "r²SCAN single point, 3 runs (22 atoms): from 15 s (3×3×3 k-mesh) to 36 s (128 k-points) on 4 vCPUs (Intel Xeon), summing to 83 s.", "r²SCAN relaxation (22 atoms, 32 k-points, 5 steps): 26 s on 4 vCPUs (Intel Xeon).", "r²SCAN single point with band energies (22 atoms, 32 k-points, bands at 42 k-points): 19 s on 16 vCPUs (Intel Xeon).", "r²SCAN single point with band energies (22 atoms, 32 k-points, bands at 3 k-points): 17 s on 4 vCPUs (Intel Xeon).", "r²SCAN+SOC single point with band energies, 2 runs (22 atoms, 3×3×3 k-mesh): 19 s (bands at 8 k-points) and 21 s (with a search for the band edges over many further k-points) on 16 vCPUs (Intel Xeon).", "Together these used 25 vCPU-minutes."]}}